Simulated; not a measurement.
{"formula": "ZrV2Ni4As4", "space_group": "Pm", "property": "plasma frequency and Fermi velocity", "method": {"name": "r²SCAN", "program": "The DFT code and BoltzTraP2 26.3.1", "known_error": "In our tests on 28 metals, its plasma frequencies missed the measured ones by 13% in the median and were mostly too high, most of all in the magnets Fe and FeSn, at 1.7 and 2.6 times the measured."}, "notes": ["BoltzTraP2 interpolated the bands from 475 irreducible k-points. The sums over the Fermi surface are at 300 K, without spin–orbit coupling. The plasma frequency is Drude's, unscreened. All electrons are taken to have one mean free path λ, which isn't calculated. Correlations that make electrons heavier are left out.", "These are the figures of the magnetic order that is given, and can change much with that order.", "The remaining notes are on the crystal's structure and ground state.", "r²SCAN can give a metal moments that are too large, or that the real one lacks, and can choose the wrong order."], "values": {"plasma_frequency_eV": 1.16, "rms_fermi_velocity_1e5_m_per_s": 1.45, "resistivity_times_mean_free_path_1e-16_ohm_m2": 58.5, "lowest_plasma_frequency_eV": 0.57, "highest_plasma_frequency_eV": 1.48, "resistivity_times_mean_free_path_along_best_axis_1e-16_ohm_m2": 38.4, "resistivity_times_mean_free_path_along_worst_axis_1e-16_ohm_m2": 194}, "structure": {"cell": {"a": 6.119, "b": 3.757, "c": 7.039, "beta": 90.28}, "sites": [["Zr", "1a", 0, 0, 0], ["V", "1b", 0.0625, 0.5, 0.3719], ["V", "1b", 0.5441, 0.5, 0.4982], ["Ni", "1a", 0.3717, 0, 0.2508], ["Ni", "1a", 0.8849, 0, 0.6256], ["Ni", "1b", 0.1558, 0.5, 0.7405], ["Ni", "1b", 0.6804, 0.5, 0.1257], ["As", "1a", 0.2741, 0, 0.5772], ["As", "1a", 0.7577, 0, 0.3184], ["As", "1b", 0.3083, 0.5, 0.0625], ["As", "1b", 0.7537, 0.5, 0.7968]], "relaxed_in": "r²SCAN", "starting_structure": "a calculated one from the Open Quantum Materials Database"}, "ground_state": {"method": "r²SCAN", "program": "dft", "energy_above_hull_meV_per_atom": 20, "magnetic_order": "antiferromagnetic"}, "notes_on_the_results": {"notes": ["The plasma frequency is 1.48 eV along b, 1.22 at 4° from a and 0.57 at 4° from the normal to the ab plane, with a root mean square of 1.16. On their own k-mesh, these sums have 0.36 states per eV and atom at the Fermi level.", "The resistivity times λ is 38.4 × 10⁻¹⁶ Ω m² along b, 49.6 at 3° from a and 194 at 3° from the normal to the ab plane, with a harmonic mean of 58.5."]}, "run_times": {"this_property": ["r²SCAN single point with band energies, 6 runs (22 atoms, 288 k-points, spin-polarised): from 2.0 min (bands at 72 k-points) to 6.1 min (bands at 320 k-points) on 16 vCPUs (AMD EPYC), summing to 22 min.", "BoltzTraP2, band interpolation and Boltzmann transport, 3 runs (22 atoms, 16 bands): from 4 s (475 irreducible k-points) to 6 s (201 irreducible k-points) on 4 vCPUs (AMD EPYC), summing to 16 s.", "Together these used 5.8 vCPU-hours."]}}